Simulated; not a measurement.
{"formula": "Al5As3S3", "space_group": "Pmm2", "property": "point defect", "of": {"defect": "S on Al's site", "site": ["Al", "1a", 0, 0, 0]}, "method": {"name": "DD-RSH-CAM supercell at one k-point, with the atoms held where r²SCAN left them after a search in PBEsol, and corrected for its size", "program": "VASP 6.6.1, with our DFT code for the band gap and the permittivities, and pydefect 0.10.1 for the correction"}, "notes": ["Only the nearest neighbours are listed, so longer bonds may be left out.", "The remaining notes are on the crystal's structure and ground state.", "The gap in r²SCAN is typically 20 to 30% too narrow, by our tests."], "structure": {"cell": {"a": 3.878, "b": 11.617, "c": 5.583}, "sites": [["Al", "1a", 0, 0, 0], ["Al", "2g", 0, 0.3462, 0.0311], ["Al", "2h", 0.5, 0.1755, 0.5045], ["As", "1c", 0.5, 0, 0.2621], ["As", "2g", 0, 0.178, 0.7641], ["S", "1b", 0, 0.5, 0.8066], ["S", "2h", 0.5, 0.3367, 0.2687]], "relaxed_in": "r²SCAN", "starting_structure": "a calculated one, made by putting other elements into a structure from the Materials Project or the Crystallography Open Database and relaxing it with the learned potential PET-OMat"}, "values": {"host_band_gap_eV": 2.67, "stable_charges": [2, 1, 0, -1, -3], "transition_levels": [{"charges": "+2/+1", "above_valence_band_eV": 0.32, "below_conduction_band_eV": 2.35}, {"charges": "+1/0", "above_valence_band_eV": 0.92, "below_conduction_band_eV": 1.75}, {"charges": "0/-1", "above_valence_band_eV": 1.51, "below_conduction_band_eV": 1.16}, {"charges": "-1/-3", "above_valence_band_eV": 2.28, "below_conduction_band_eV": 0.39}]}, "ground_state": {"method": "r²SCAN", "program": "our DFT code", "energy_above_hull_meV_per_atom": 25, "magnetic_order": "none"}, "notes_on_the_results": {"notes": ["Charges from +3 to −3 were calculated, in a supercell of 55 atoms whose images lie 9.6 Å apart. There, at one mean-value k-point, away from Γ, VASP relaxed 33 defect structures with PBEsol, and then, with r²SCAN, the best at each charge that the defect held. A relaxation stops, often at its first step in the second functional, once it is predicted to gain under 4 meV more in the first or 8 meV in the second, and that gain is counted. One that runs out of steps may have up to 50 meV left. The size correction (after Kumagai and Oba) uses a static permittivity of 8.0 to 9.6 by axis. Of three sites it is on the one that is lowest at a charge of +3, by 0.19 and 0.88 eV in PBEsol. Its other charges were started only there, and on another site its levels may differ.", "VASP then ran DD-RSH-CAM on six of the defect's structures and on the perfect cell, with the atoms held. Those are the states that were stable in r²SCAN or might become so, and the hybrid hasn't tested any other charge. The valence-band top is the perfect cell's highest level, moved by r²SCAN's step from its k-point to the true top, and the gap of 2.7 eV is DD-RSH-CAM's by our DFT code. DD-RSH-CAM's share of exact exchange falls from 100% at short range to 16% at long range, which is the inverse of the crystal's electronic permittivity, and is half way between at 0.4 Å.", "As the Fermi level rises through the gap, the defect's charge goes from +2 to +1, then 0, then −1, then −3. (+2/+1) lies 0.32 eV above the valence-band top and 2.35 eV below the conduction-band bottom. (+1/0) lies 0.92 eV above the valence-band top and 1.75 eV below the conduction-band bottom. (0/−1) lies 1.51 eV above the valence-band top and 1.16 eV below the conduction-band bottom. (−1/−3) lies 2.28 eV above the valence-band top and 0.39 eV below the conduction-band bottom. It takes more than one electron at once (negative U), and there the charge −2 lies 0.22 eV higher.", "Counting from the valence-band top, the study from r²SCAN's energies, in HSE06's gap of 2.3 eV, has (+1/0) at 0.75 eV; (0/−1) at 1.21 eV; (−1/−3) at 2.00 eV. That puts (+1/0) 1.55 eV, (0/−1) 1.10 eV and (−1/−3) 0.30 eV below HSE06's conduction-band bottom.", "At a charge of +2, with one unpaired electron and 61% of the atoms' spin on two As, it has 4 As at 2.43 to 2.57 Å, where Al had 4 As at 2.44 Å. At a charge of +1, it has 4 As at 2.44 to 2.59 Å, where Al had 4 As at 2.44 Å. At a charge of 0, with one unpaired electron and 61% of the atoms' spin on two As, it has 3 As at 2.36 to 2.52 Å, where Al had 4 As at 2.44 Å (of which 1 As is now 3.35 Å away), and lies 1.1 Å off the site. At a charge of −1, it has 3 As at 2.38 to 2.59 Å, where Al had 4 As at 2.44 Å (of which 1 As is now 3.22 Å away), and lies 0.9 Å off the site. At a charge of −3, it has 2 Al at 2.37 Å and 2 As at 2.38 to 2.83 Å, where Al had 4 As at 2.44 Å (of which 2 As are now 3.44 Å away), and lies 1.7 Å off the site, and one As atom has moved 1.2 Å away from the defect's site."], "on_the_method": {"known_error": "This sort of defect wasn't checked systematically, but donors' levels deeper than 0.1 eV were 0.4 eV from measured ones on average, and anion vacancies' 0.2 eV."}}, "run_times": {"this_property": ["Our DFT code, r²SCAN DFPT permittivity and Born charges with their ground state (11 atoms, 64 k-points, further k-points of its own for the field's response): 61 s on 4 vCPUs (AMD EPYC 9R45).", "Our DFT code, RPA@r²SCAN dielectric matrix at one q-point with its ground state (11 atoms, 4 k-points, 1,049 empty bands, 150 eV screening cutoff): 30 s on 16 vCPUs (AMD EPYC).", "Our DFT code, DD-RSH-CAM single point (11 atoms, 32 k-points): 51 s on 16 vCPUs (Intel Xeon).", "Our DFT code, DD-RSH-CAM's screened stand-in single point with band energies (11 atoms, 32 k-points, bands at 4 k-points): 63 s on 16 vCPUs (AMD EPYC).", "Our DFT code, r²SCAN single point (11 atoms, 32 k-points): 7 s on 4 vCPUs (AMD EPYC).", "Our DFT code, HSE06 single point with band energies (11 atoms, 32 k-points, bands at 4 k-points): 83 s on 16 vCPUs (AMD EPYC).", "Our DFT code, r²SCAN single point with band energies (11 atoms, 72 k-points, bands at 4 k-points): 14 s on 4 vCPUs (AMD EPYC).", "Our DFT code, r²SCAN DFPT Γ-point phonons, permittivity and Born charges with their ground state (11 atoms, 64 k-points, further k-points of its own for the field's response): 47 s on 16 vCPUs (AMD EPYC).", "pydefect, finite-size charge corrections, 41 runs: 2 to 3 s each on 4 vCPUs, summing to 86 s.", "Its runs, timed or not, include those on the perfect crystal, and the semilocal search for the defect's structures."]}}